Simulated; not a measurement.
{"title": "The resistivity that Al5Mo's own point defects add", "method": "Plane-wave PAW DFT, at 570 eV with a Fermi–Dirac smearing of 0.1 eV. In a small cell of 96 sites, r²SCAN relaxed each defect from one or more shaken starts with no symmetry, and the lowest end was searched for lower electronic and magnetic states in each functional but LAK, which is run without spin, and only where r²SCAN finds no moment. A moment that gains under 0.01 eV is dropped. That form, and up to two within 0.2 eV of it, were then relaxed with their symmetry held in a large cell of 192 sites at the crystal's own lattice, which chose between them. The resistivity is that of a lone defect in the infinite metal, to all orders in the large cell's self-consistent potential (on 3×3×3 k-points), and is averaged over its equivalent sites and orientations. One at.% is one defect for each 100 of the crystal's atoms. PBEsol, RPBE and LAK take the same structure, scaled to their own volume of the crystal. It's the cold, dilute limit, with no phonons, clusters or Kondo effect, and with no spin–orbit coupling unless that is named.", "our tests": "In our r²SCAN tests on about ten symmetric defects in six good metals, a denser mesh or a smearing of 0.04 eV changed the resistivity by at most 2%, and a cell of half the size by at most 4% (or 5% for one very weak scatterer). On 28 impurities' places, about twice as many fresh starts of the same kinds found nothing lower by more than about 0.01 eV, but other kinds of start often did. The functionals' spread is no bound on the error.", "lab check": "This method passed its lab check on elemental metals. The main method differed from the measured residual resistivities of 67 solutes and vacancies, in 12 elemental metals, by 30% on average, where our limit for passing is 35%. The 6 vacancies were off by a factor of 1.6 on average (5 too high), and the 12 solutes in cobalt by a factor of 1.6 on average (11 too low). The worst was a magnetic solute, too low by a factor of 4.9 in r²SCAN, but within a quarter in three other functionals. The main method differed from 6 less certain values, among them Ru's only two, by a factor of 2.3 on average. We found no measurement for Rh, Ir or a compound.", "host": {"formula": "Al5Mo", "structure": "space group R-3c", "space group": "R-3c (167)", "a, b and c in r²SCAN, Å": [4.904, 4.904, 26.216]}, "defects": [{"defect": "Al begun between the sites, with a host atom displaced", "the added resistivity in the dilute limit, in µΩ·cm per at.%, as a mean over directions": {"r²SCAN": 22.1, "PBEsol": 21.3, "RPBE": 21.9, "LAK": 22.6}, "the methods' range, as % of their mean": 6, "that resistivity along each axis, in r²SCAN": {"a": 21.3, "c": 23.7}, "that resistivity from the small cell, in r²SCAN": {"relaxed": 23.8}, "the relaxed defect, in r²SCAN": {"nearest atoms' distances from it, Å (and those of their sites in the perfect crystal)": ["1 Al at 2.37 (0.65)", "1 Al at 2.49 (2.31)", "1 Al at 2.54 (2.32)", "1 Al at 2.59 (2.42)", "1 Al at 2.65 (2.59)", "1 Al at 2.67 (2.65)", "1 Mo at 2.78 (2.87)", "1 Al at 2.81 (2.78)", "1 Mo at 2.88 (2.96)"], "largest move of a host atom, Å": 1.74, "swelling of the crystal at a fixed number of sites, Å³, from the stress": 23.8}, "search": {"starts": 8, "of which ended in this form": 2, "next lowest ends, in r²SCAN": [{"eV higher, in the large cell": 0.0, "nearest atoms": {"Al": 6, "Mo": 2}, "shortest distance, Å": 2.31}, {"eV higher, in the small cell": 1.73, "nearest atoms": {"Mo": 1, "Al": 5}, "shortest distance, Å": 2.29}]}, "doubts": ["Some of these results are doubtful; see the notes after them."], "notes_on_the_results": {"doubts": ["A host atom has moved 1.74 Å from its site, so the name says only how the defect began, and the method is less reliable for it.", "Even the large cell's outer half moves by 0.04 Å (rms), where under 0.01 is usual, so the defect's resistivity and energy may depend on the cell.", "Another form lies within 0.04 eV, and may be the real one.", "In r²SCAN, PBEsol, RPBE and LAK the program warns that the defect's disturbance fills the supercell."]}}, {"defect": "Mo begun between the sites, with a host atom displaced", "the added resistivity in the dilute limit, in µΩ·cm per at.%, as a mean over directions": {"r²SCAN": 59.7, "PBEsol": 62.4, "RPBE": 63.0, "LAK": 57.9}, "the methods' range, as % of their mean": 8, "that resistivity along each axis, in r²SCAN": {"a": 62.5, "c": 54.1}, "that resistivity from the small cell, in r²SCAN": {"relaxed": 65.2}, "the relaxed defect, in r²SCAN": {"nearest atoms' distances from it, Å (and those of their sites in the perfect crystal)": ["1 Al at 2.32 (0.82)", "1 Al at 2.41 (2.00)", "1 Al at 2.53 (2.40)", "1 Al at 2.56 (2.57)", "1 Mo at 2.59 (2.44)", "1 Al at 2.64 (2.66)", "1 Al at 2.64 (2.73)", "1 Al at 2.66 (2.68)"], "largest move of a host atom, Å": 1.58, "swelling of the crystal at a fixed number of sites, Å³, from the stress": 26.0}, "search": {"starts": 5, "of which ended in this form": 2, "next lowest ends, in r²SCAN": [{"eV higher, in the small cell": 0.59, "nearest atoms": {"Al": 6, "Mo": 1}, "shortest distance, Å": 2.34}, {"eV higher, in the small cell": 0.91, "nearest atoms": {"Mo": 1, "Al": 6}, "shortest distance, Å": 2.23}, {"eV higher, in the small cell": 1.51, "nearest atoms": {"Al": 5}, "shortest distance, Å": 2.37}]}, "doubts": ["Some of these results are doubtful; see the notes after them."], "notes_on_the_results": {"doubts": ["A host atom has moved 1.58 Å from its site, so the name says only how the defect began, and the method is less reliable for it.", "Even the large cell's outer half moves by 0.04 Å (rms), where under 0.01 is usual, so the defect's resistivity and energy may depend on the cell."]}}, {"defect": "a vacancy on the Al site 12c", "the added resistivity in the dilute limit, in µΩ·cm per at.%, as a mean over directions": {"r²SCAN": 11.3, "PBEsol": 11.1, "RPBE": 11.4, "LAK": 11.1}, "the methods' range, as % of their mean": 3, "that resistivity along each axis, in r²SCAN": {"a": 11.3, "c": 11.2}, "that resistivity from the small cell, in r²SCAN": {"relaxed": 11.4, "with the host's atoms left on their sites": 14.9}, "the relaxed defect, in r²SCAN": {"nearest atoms' distances from the empty site, Å (and those of their sites in the perfect crystal)": ["3 Al at 2.58 (2.71)", "3 Al at 2.69 (2.76)", "3 Al at 2.75 (2.83)", "3 Mo at 2.94 (2.83)"], "largest move of a host atom, Å": 0.14, "swelling of the crystal at a fixed number of sites, Å³, from the stress": -3.9}, "search": {"starts": 1}}, {"defect": "a vacancy on the Al site 18e", "the added resistivity in the dilute limit, in µΩ·cm per at.%, as a mean over directions": {"r²SCAN": 11.5, "PBEsol": 11.3, "RPBE": 11.5, "LAK": 11.3}, "the methods' range, as % of their mean": 2, "that resistivity along each axis, in r²SCAN": {"a": 11.7, "c": 11.3}, "that resistivity from the small cell, in r²SCAN": {"relaxed": 13.3, "with the host's atoms left on their sites": 18.6}, "the relaxed defect, in r²SCAN": {"nearest atoms' distances from the empty site, Å (and those of their sites in the perfect crystal)": ["2 Al at 2.54 (2.71)", "2 Al at 2.61 (2.79)", "2 Al at 2.68 (2.79)", "2 Al at 2.69 (2.76)", "2 Mo at 2.82 (2.71)", "2 Al at 2.93 (2.92)"], "largest move of a host atom, Å": 0.19, "swelling of the crystal at a fixed number of sites, Å³, from the stress": -4.4}, "search": {"starts": 1}, "doubts": ["Some of these results are doubtful; see the notes after them."], "notes_on_the_results": {"doubts": ["The small cell's value is 16% higher, so the large one's may not have converged."]}}, {"defect": "a vacancy on the Mo site", "the added resistivity in the dilute limit, in µΩ·cm per at.%, as a mean over directions": {"r²SCAN": 87.6, "PBEsol": 87.6, "RPBE": 89.7, "LAK": 89.4}, "the methods' range, as % of their mean": 2, "that resistivity along each axis, in r²SCAN": {"a": 91.4, "c": 79.8}, "that resistivity from the small cell, in r²SCAN": {"relaxed": 85.3, "with the host's atoms left on their sites": 80.1}, "the relaxed defect, in r²SCAN": {"nearest atoms' distances from the empty site, Å (and those of their sites in the perfect crystal)": ["6 Al at 2.65 (2.71)", "6 Al at 2.87 (2.83)"], "largest move of a host atom, Å": 0.06, "swelling of the crystal at a fixed number of sites, Å³, from the stress": 1.3}, "search": {"starts": 1}}, {"defect": "Al on the Mo site", "the added resistivity in the dilute limit, in µΩ·cm per at.%, as a mean over directions": {"r²SCAN": 68.3, "PBEsol": 67.5, "RPBE": 68.7, "LAK": 68.4}, "the methods' range, as % of their mean": 2, "that resistivity along each axis, in r²SCAN": {"a": 71.6, "c": 61.8}, "that resistivity from the small cell, in r²SCAN": {"relaxed": 67.8, "with the host's atoms left on their sites": 62.1}, "the relaxed defect, in r²SCAN": {"nearest atoms' distances from it, Å (and those of their sites in the perfect crystal)": ["6 Al at 2.73 (2.71)", "6 Al at 2.89 (2.83)"], "largest move of a host atom, Å": 0.06, "swelling of the crystal at a fixed number of sites, Å³, from the stress": 5.7}, "search": {"starts": 1}}, {"defect": "Mo on the Al site 12c", "the added resistivity in the dilute limit, in µΩ·cm per at.%, as a mean over directions": {"r²SCAN": 51.4, "PBEsol": 52.9, "RPBE": 53.3, "LAK": 48.6}, "the methods' range, as % of their mean": 9, "that resistivity along each axis, in r²SCAN": {"a": 53.6, "c": 46.9}, "that resistivity from the small cell, in r²SCAN": {"relaxed": 53.0, "with the host's atoms left on their sites": 57.4}, "the relaxed defect, in r²SCAN": {"nearest atoms' distances from it, Å (and those of their sites in the perfect crystal)": ["3 Al at 2.63 (2.65)", "3 Al at 2.76 (2.83)", "3 Al at 2.82 (2.84)", "3 Mo at 2.87 (2.83)"], "largest move of a host atom, Å": 0.08, "distance from the site's middle, Å": 0.08, "swelling of the crystal at a fixed number of sites, Å³, from the stress": 0.8}, "search": {"starts": 1}}, {"defect": "Mo on the Al site 18e", "the added resistivity in the dilute limit, in µΩ·cm per at.%, as a mean over directions": {"r²SCAN": 98.2, "PBEsol": 98.7, "RPBE": 100.0, "LAK": 97.3}, "the methods' range, as % of their mean": 3, "that resistivity along each axis, in r²SCAN": {"a": 104.0, "c": 87.3}, "that resistivity from the small cell, in r²SCAN": {"relaxed": 95.6, "with the host's atoms left on their sites": 91.0}, "the relaxed defect, in r²SCAN": {"nearest atoms' distances from it, Å (and those of their sites in the perfect crystal)": ["2 Al at 2.61 (2.60)", "2 Al at 2.71 (2.79)", "2 Al at 2.71 (2.82)", "2 Al at 2.72 (2.76)", "2 Al at 2.81 (2.95)", "2 Mo at 2.95 (2.77)"], "largest move of a host atom, Å": 0.18, "distance from the site's middle, Å": 0.18, "swelling of the crystal at a fixed number of sites, Å³, from the stress": 1.9}, "search": {"starts": 1}}], "off its composition": {"about": "The host's chemical potentials are those of dilute vacancies and antisites (and of any self-interstitials that were calculated) at a low temperature. An excess is held by the commonest of them, as long as that has under 2% of its sites at 400 °C. Near that limit, or near a switch, several defects share it. In our tests the given value was then up to 45% off at that limit, and up to severalfold or more at a switch. No second phase is allowed for, so a real compound may not get that far off its composition.", "energies of formation at the exact composition, eV": {"Al begun between the sites, with a host atom displaced": {"r²SCAN": 4.68, "PBEsol": 4.52, "RPBE": 4.31}, "Mo begun between the sites, with a host atom displaced": {"r²SCAN": 6.5, "PBEsol": 6.2, "RPBE": 5.99}, "a vacancy on the Al site 12c": {"r²SCAN": 1.15, "PBEsol": 1.13, "RPBE": 0.97}, "a vacancy on the Al site 18e": {"r²SCAN": 0.95, "PBEsol": 0.93, "RPBE": 0.81}, "a vacancy on the Mo site": {"r²SCAN": 1.26, "PBEsol": 1.26, "RPBE": 1.04}, "Al on the Mo site": {"r²SCAN": 0.95, "PBEsol": 0.93, "RPBE": 0.81}, "Mo on the Al site 12c": {"r²SCAN": 2.32, "PBEsol": 2.16, "RPBE": 2.15}, "Mo on the Al site 18e": {"r²SCAN": 2.39, "PBEsol": 2.17, "RPBE": 2.14}}, "an excess of Al": {"is held by": {"r²SCAN": "Al on the Mo site", "PBEsol": "Al on the Mo site", "RPBE": "Al on the Mo site"}, "added resistivity in the dilute limit, µΩ·cm for each at.% more Al": {"r²SCAN": 68.3, "PBEsol": 67.5, "RPBE": 68.7}}, "the switch for Mo": "As the excess grows another defect takes it over, unless a second phase forms first. In equilibrium at 400 °C, with no vibrations, the fraction of their sites that each has at that switch is about 9e-06 in r²SCAN, 8e-06 in PBEsol and 9e-05 in RPBE.", "an excess of Mo, below the switch": {"is held by": {"r²SCAN": "a vacancy on the Al site 18e", "PBEsol": "a vacancy on the Al site 18e", "RPBE": "a vacancy on the Al site 18e"}, "added resistivity in the dilute limit, µΩ·cm for each at.% more Mo": {"r²SCAN": 69.0, "PBEsol": 67.8, "RPBE": 69.0}}, "an excess of Mo, above the switch": {"is held by": {"r²SCAN": "Mo on the Al site 12c", "PBEsol": "Mo on the Al site 12c", "RPBE": "Mo on the Al site 18e"}, "added resistivity in the dilute limit, µΩ·cm for each at.% more Mo": {"r²SCAN": 51.4, "PBEsol": 52.9, "RPBE": 100.0}}}, "series": ["The resistivity of compounds for wiring that are off their composition", "The resistivity of self-interstitials in conductors for wiring", "The resistivity of vacancies in conductors for wiring", "The resistivity of antisites in conductors for wiring"], "structures, in r²SCAN": {"crystal": {"primitive vectors, Å": [[-4.9036, 0.0, 0.0], [2.4518, -4.2467, 0.0], [2.4518, 1.4156, 8.7385]], "atoms, Å": ["Al 0 -2.8311 0.0601", "Al -1.6847 0 6.5539", "Al 1.6847 -2.8311 2.1846", "Al 0 -2.8311 4.3092", "Al -0.8423 -1.3721 2.1846", "Al 0 0 8.6784", "Al 0.8423 -1.459 6.5539", "Al 0 0 4.4294", "Al -3.2941 -0.0434 2.1846", "Al 3.2941 -2.7877 6.5539", "Mo 2.4518 -1.4156 4.3693", "Mo 0 0 0"], "supercell, in primitive vectors": [[2, -1, 1], [-2, -1, 1], [-2, -3, -1]]}, "Al begun between the sites, with a host atom displaced": {"place in the crystal, Å": [0.958, 0.849, 6.353], "nearest atoms, from there": ["Al 0 0 0", "Al 0.08 2.297 0.582", "Al -1.055 -0.969 -2.039", "Al -0.135 -2.523 0.206", "Al 2.398 -0.961 0.238", "Al 1.549 0.542 -2.074", "Al -0.995 -0.897 2.309", "Mo 1.447 0.591 2.295", "Al -2.662 -0.883 0.188", "Mo -0.926 1.93 -1.92", "Al 2.56 1.843 0.202", "Al -2.533 1.898 0.241", "Mo 1.468 -2.25 -1.939", "Al -1.137 1.901 2.651", "Al 1.471 -2.29 2.451", "Al -3.408 0.55 -2.03", "Al 1.575 3.304 -1.919", "Mo -3.451 0.528 2.399", "Al 0.649 -0.913 -4.171", "Al -0.982 -3.746 -2.046", "Al 2.348 -3.696 0.207", "Al 1.575 3.469 2.321", "Al 0.08 4.476 -0.18", "Al -2.597 -3.675 0.206", "Al 3.977 -0.86 -1.935", "Al -1.71 0.537 -4.159", "Mo -0.973 -3.724 2.4"]}, "Mo begun between the sites, with a host atom displaced": {"place in the crystal, Å": [-0.99, 0.625, 2.139], "nearest atoms, from there": ["Mo 0 0 0", "Al -0.132 2.314 -0.143", "Al 0.154 -2.403 0.039", "Al -2.409 -0.769 0.037", "Al 1.022 -0.671 2.251", "Mo 1.049 -0.738 -2.249", "Al -1.467 0.784 -2.05", "Al -1.416 0.801 2.082", "Al 2.555 -0.727 0.06", "Al -1.436 -2.006 -2.162", "Al 1.085 2.099 -2.308", "Al 2.508 2.154 0.025", "Mo -1.451 -2.075 2.221", "Mo 1.01 2.312 2.249", "Al -2.582 2.215 0.038", "Al 3.474 0.718 -2.09", "Al 3.441 0.792 2.162", "Al -2.292 -3.541 0.079", "Al 1.065 -3.534 -2.137", "Al 1.036 -3.536 2.216", "Al -0.629 -0.593 -4.328", "Al 2.703 -3.502 0.051", "Mo -1.465 3.663 -2.048", "Al -0.671 -0.621 4.396", "Al -1.547 3.569 2.308", "Mo -3.949 -0.641 -2.147", "Al -0.119 4.547 0.352"]}, "a vacancy on the Al site 12c": {"place in the crystal, Å": [0.0, -2.831, 0.06], "nearest atoms, from there": ["Al -0.802 -1.395 2.011", "Al 1.609 0.003 2.011", "Al -0.807 1.392 2.011", "Al 0.734 1.4 -2.177", "Al -1.579 -0.064 -2.177", "Al 0.845 -1.336 -2.177", "Al 2.377 1.372 -0.133", "Al -2.376 1.372 -0.133", "Al 0 -2.744 -0.133", "Mo -2.548 -1.469 -0.071", "Mo 2.547 -1.472 -0.071", "Mo 0.002 2.942 -0.071", "Al -3.194 -0.008 2.105", "Al 1.603 -2.762 2.105", "Al 1.59 2.77 2.105", "Al -1.605 2.878 -2.235", "Al 3.295 -0.049 -2.235", "Al -1.69 -2.829 -2.235", "Al 0 0 4.188", "Mo 0 0 -4.402", "Al -0.764 -4.209 2.107", "Al -3.263 2.766 2.107", "Al 4.027 1.443 2.107", "Al -3.285 -2.795 2.13", "Al 4.063 -1.448 2.13", "Al -0.778 4.242 2.13"]}, "a vacancy on the Al site 18e": {"place in the crystal, Å": [-1.685, 0.0, 6.554], "nearest atoms, from there": ["Al 1.56 0.025 2.006", "Al 1.56 -0.025 -2.006", "Al 0.098 -2.603 -0.017", "Al 0.098 2.603 0.017", "Al -2.29 1.401 0.013", "Al -2.29 -1.401 -0.013", "Al -0.766 -1.339 2.209", "Al -0.766 1.339 -2.209", "Mo -0.804 1.461 2.268", "Mo -0.804 -1.461 -2.268", "Al 2.552 1.432 -0.004", "Al 2.552 -1.432 0.004", "Al -3.209 0.013 2.122", "Al -3.209 -0.013 -2.122", "Mo 1.679 -2.821 2.184", "Mo 1.679 2.821 -2.184", "Al 1.68 2.806 2.245", "Al 1.68 -2.806 -2.245", "Al 0.84 1.38 4.374", "Al 0.84 -1.38 -4.374", "Al 0.906 -1.405 4.356", "Al 0.906 1.405 -4.356", "Al -1.617 0.044 4.388", "Al -1.617 -0.044 -4.388", "Al -0.757 -4.201 2.094", "Al -0.757 4.201 -2.094"]}, "a vacancy on the Mo site": {"place in the crystal, Å": [2.452, -1.416, 4.369], "nearest atoms, from there": ["Al -0.734 -1.392 -2.138", "Al -1.572 -0.06 2.138", "Al 0.838 -1.331 2.138", "Al 0.734 1.392 2.138", "Al 1.572 0.06 -2.138", "Al -0.838 1.331 -2.138", "Al -0.007 2.871 -0.07", "Al 0.007 -2.871 0.07", "Al -2.483 -1.441 -0.07", "Al -2.49 1.429 0.07", "Al 2.49 -1.429 -0.07", "Al 2.483 1.441 0.07", "Al 1.579 -2.822 -2.164", "Al 1.655 2.779 -2.164", "Al -1.655 -2.779 2.164", "Al -1.579 2.822 2.164", "Al -3.234 0.044 -2.164", "Al 3.234 -0.044 2.164", "Al 0 0 4.367", "Al 0 0 -4.367", "Al 3.215 -2.842 2.196", "Al 0.854 4.206 2.196", "Al -4.069 -1.363 2.196", "Al -0.854 -4.206 -2.196", "Al -3.215 2.842 -2.196", "Al 4.069 1.363 -2.196"]}, "Al on the Mo site": {"place in the crystal, Å": [2.452, -1.416, 4.369], "nearest atoms, from there": ["Al 0 0 0", "Al -0.77 -1.426 -2.2", "Al -1.62 -0.046 2.2", "Al 0.85 -1.38 2.2", "Al 0.77 1.426 2.2", "Al 1.62 0.046 -2.2", "Al -0.85 1.38 -2.2", "Al -0.004 2.887 -0.064", "Al 0.004 -2.887 0.064", "Al -2.498 -1.447 -0.064", "Al -2.502 1.439 0.064", "Al 2.502 -1.439 -0.064", "Al 2.498 1.447 0.064", "Al 1.59 -2.835 -2.181", "Al 1.66 2.794 -2.181", "Al -1.66 -2.794 2.181", "Al -1.59 2.835 2.181", "Al -3.25 0.04 -2.181", "Al 3.25 -0.04 2.181", "Al 0 0 4.407", "Al 0 0 -4.407", "Al 3.23 -2.849 2.203", "Al 0.852 4.222 2.203", "Al -4.082 -1.373 2.203", "Al -0.852 -4.222 -2.203", "Al -3.23 2.849 -2.203", "Al 4.082 1.373 -2.203"]}, "Mo on the Al site 12c": {"place in the crystal, Å": [0.0, -2.831, 0.06], "nearest atoms, from there": ["Mo 0 0 0.08", "Al 0.747 1.36 -2.197", "Al -1.551 -0.033 -2.197", "Al 0.804 -1.327 -2.197", "Al -0.825 -1.445 2.121", "Al 1.664 0.008 2.121", "Al -0.838 1.437 2.121", "Al 2.441 1.401 -0.114", "Al -2.433 1.414 -0.114", "Al -0.008 -2.814 -0.114", "Mo -2.484 -1.437 -0.076", "Mo 2.486 -1.433 -0.076", "Mo -0.002 2.87 -0.076", "Al -3.215 -0.004 2.133", "Al 1.61 -2.782 2.133", "Al 1.604 2.786 2.133", "Al -1.609 2.89 -2.259", "Al 3.307 -0.052 -2.259", "Al -1.698 -2.838 -2.259", "Al 0 0 4.281", "Mo 0 0 -4.467", "Al -3.278 -2.78 2.117", "Al 4.047 -1.449 2.117", "Al -0.768 4.229 2.117", "Al -0.767 -4.229 2.128", "Al -3.279 2.779 2.128", "Al 4.046 1.45 2.128"]}, "Mo on the Al site 18e": {"place in the crystal, Å": [-1.685, 0.0, 6.554], "nearest atoms, from there": ["Mo 0.183 0 0", "Al -2.26 1.381 0.021", "Al -2.26 -1.381 -0.021", "Al -0.758 -1.315 2.181", "Al -0.758 1.315 -2.181", "Al 0.087 -2.706 -0.067", "Al 0.087 2.706 0.067", "Al 1.666 0.075 2.147", "Al 1.666 -0.075 -2.147", "Al 2.498 1.425 0.042", "Al 2.498 -1.425 -0.042", "Mo -0.799 1.509 2.339", "Mo -0.799 -1.509 -2.339", "Al -3.216 0.019 2.138", "Al -3.216 -0.019 -2.138", "Mo 1.67 -2.801 2.168", "Mo 1.67 2.801 -2.168", "Al 1.69 2.85 2.285", "Al 1.69 -2.85 -2.285", "Al 0.899 -1.379 4.362", "Al 0.899 1.379 -4.362", "Al -1.611 0.045 4.395", "Al -1.611 -0.045 -4.395", "Al 0.843 1.393 4.405", "Al 0.843 -1.393 -4.405", "Al -0.759 -4.197 2.1", "Al -0.759 4.197 -2.1"]}}, "run_times": ["r²SCAN relaxation of the perfect crystal (12 atoms): 57 s on 8 vCPUs (AMD EPYC).", "r²SCAN relaxations from several starts, without symmetry, in the DFT code, 8 runs (95 to 97 atoms): 438 to 2,644 s each on 16 vCPUs (AMD EPYC).", "r²SCAN relaxation, 9 runs (191 to 193 atoms): 97 to 684 s each on 16 vCPUs (AMD EPYC).", "r²SCAN search for lower electronic states in the DFT code, 8 runs (95 to 97 atoms): 439 to 1,128 s each on 16 vCPUs (AMD EPYC).", "PBEsol stresses of the perfect crystal, for its volume, in the DFT code (12 atoms): 118 s on 8 vCPUs (AMD EPYC).", "PBEsol search for lower electronic states in the DFT code, 8 runs (95 to 97 atoms): 204 to 490 s each on 16 vCPUs (AMD EPYC).", "RPBE stresses of the perfect crystal, for its volume, in the DFT code (12 atoms): 119 s on 8 vCPUs (AMD EPYC).", "RPBE search for lower electronic states in the DFT code, 8 runs (95 to 97 atoms): 230 to 635 s each on 16 vCPUs (AMD EPYC).", "r²SCAN residual resistivity in the DFT code, 22 runs (95 to 193 atoms): 161 to 727 s each on 16 vCPUs (AMD EPYC).", "PBEsol residual resistivity in the DFT code, 8 runs (191 to 193 atoms): 232 to 630 s each on 16 vCPUs (AMD EPYC).", "RPBE residual resistivity in the DFT code, 8 runs (191 to 193 atoms): 218 to 456 s each on 16 vCPUs (AMD EPYC).", "LAK stresses of the perfect crystal, for its volume, in the DFT code (12 atoms): 163 s on 8 vCPUs (Intel Xeon).", "LAK residual resistivity in the DFT code, 8 runs (191 to 193 atoms): 238 to 877 s each on 16 vCPUs (AMD EPYC).", "r²SCAN single point on the perfect supercell in the DFT code, 2 runs (96 to 192 atoms): 33 to 34 s each on 16 vCPUs (AMD EPYC).", "PBEsol single point on the perfect supercell in the DFT code (192 atoms): 24 s on 16 vCPUs (AMD EPYC).", "RPBE single point on the perfect supercell in the DFT code (192 atoms): 48 s on 16 vCPUs (Intel Xeon).", "r²SCAN stresses of the perfect crystal, for its volume, in the DFT code (12 atoms): 168 s on 8 vCPUs (Intel Xeon)."]}